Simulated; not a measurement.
{"formula": "YCo4Ga", "space_group": "F-43m", "property": "Bader charges", "method": {"name": "r²SCAN, with Bader's analysis of the density", "program": "our DFT code", "known_error": "In our tests on over 100 crystals, our DFT code's and VASP's mean charges of an element differed by 0.01 e in the median, and by about 0.3 e at most, in perchlorates, where our DFT code's match a calculation with all the electrons."}, "notes": ["A Bader charge is not an oxidation state: in a salt it's usually smaller, and in an alloy it also counts how the atoms share the space.", "Our own script averages the atoms' charges, and gives any maximum of the density on a bond between two like atoms of a non-metal or metalloid to those atoms.", "Electrons between the atoms, as in an electride, count as an atom's unless the density has a maximum there.", "The remaining notes are on the crystal's structure and ground state.", "r²SCAN puts the magnetic metals Cr, Fe and Co too low in energy beside many of their compounds, so one that has been made can seem unstable, most of all where that element is among its competing phases.", "r²SCAN can give a metal moments that are too large, or that the real one lacks, and can choose the wrong order."], "structure": {"cell": {"a": 6.954}, "sites": [["Y", "4a", 0, 0, 0], ["Co", "16e", 0.625, 0.625, 0.625], ["Ga", "4c", 0.25, 0.25, 0.25]], "relaxed_in": "r²SCAN", "starting_structure": "a calculated one from the Alexandria database"}, "values": {"mean_charges_e": {"Y": 1.55, "Co": -0.37, "Ga": -0.09}, "mean_basin_volumes_Å3": {"Y": 13.4, "Co": 13.6, "Ga": 16.2}}, "ground_state": {"method": "r²SCAN", "program": "our DFT code", "energy_above_hull_meV_per_atom": 153, "magnetic_order": "ferromagnetic"}, "notes_on_the_results": {"notes": ["The remaining notes are on the crystal's structure and ground state.", "Another structure of this formula, one built by analogy with a form of TbCo₄Ga, in space group P6/mmm, lies 129 meV per atom below the crystal."]}, "run_times": {"this_property": ["Our DFT code, r²SCAN single point with Bader charges (6 atoms, 1,024 k-points, spin-polarised): 98 s on 4 vCPUs (Intel Xeon)."]}}